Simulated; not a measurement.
{"formula": "Co2TaS3", "space_group": "P2_1/m", "property": "Bader charges", "method": {"name": "r²SCAN+rVV10, with Bader's analysis of the density", "program": "our DFT code", "known_error": "In our tests on over 100 crystals, our DFT code's and VASP's mean charges of an element differed by 0.01 e in the median, and by about 0.3 e at most, in perchlorates, where our DFT code's match a calculation with all the electrons."}, "notes": ["Sites are numbered by element in the order of the structure's list, and are given only where an element's atoms differ by 0.05 e or more.", "A Bader charge is not an oxidation state: in a salt it's usually smaller, and in an alloy it also counts how the atoms share the space.", "Our own script averages the atoms' charges, and gives any maximum of the density on a bond between two like atoms of a non-metal or metalloid to those atoms.", "Electrons between the atoms, as in an electride, count as an atom's unless the density has a maximum there.", "The values leave out spin–orbit coupling.", "The remaining notes are on the crystal's structure and ground state.", "r²SCAN+rVV10 can give a metal moments that are too large, or that the real one lacks, and can choose the wrong order.", "r²SCAN puts the magnetic metals Cr, Fe and Co too low in energy beside many of their compounds, so this crystal's energy above the hull may be too high."], "caution": "The crystal's structure or ground state is in some doubt; see the notes after the results.", "structure": {"cell": {"a": 6.594, "b": 3.498, "c": 9.228, "beta": 99.5}, "sites": [["Co", "2e", 0.0579, 0.25, 0.4258], ["Co", "2e", 0.6249, 0.25, 0.0797], ["Ta", "2e", 0.2076, 0.25, 0.7026], ["S", "2e", 0.5509, 0.25, 0.8289], ["S", "2e", 0.7327, 0.25, 0.4895], ["S", "2e", 0.9668, 0.25, 0.1727]], "relaxed_in": "r²SCAN+rVV10", "starting_structure": "a guess, made by putting other elements into a known structure and scaling its cell"}, "values": {"mean_charges_e": {"Co": 0.42, "Ta": 1.78, "S": -0.87}, "charges_of_unlike_sites_e": {"Co1": 0.26, "Co2": 0.58}, "mean_basin_volumes_Å3": {"Co": 11.4, "Ta": 12.4, "S": 23.3}}, "ground_state": {"method": "r²SCAN+rVV10", "program": "our DFT code", "energy_above_hull_meV_per_atom": 173, "magnetic_order": "antiferromagnetic"}, "notes_on_the_results": {"notes": ["The remaining notes are on the crystal's structure and ground state.", "The ground state's bands, in r²SCAN+rVV10, touch or overlap only slightly, and that functional can close a real gap."]}, "run_times": {"this_property": ["Our DFT code, r²SCAN+rVV10 single point with Bader charges (24 atoms, 216 k-points, spin-polarised): 2.4 min on 16 vCPUs (AMD EPYC)."]}}